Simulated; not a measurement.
{"formula": "PdAu4Sn", "space_group": "C2/m", "property": "Bader charges", "method": {"name": "r²SCAN, with Bader's analysis of the density", "program": "our DFT code", "known_error": "In our tests on over 100 crystals, our DFT code's and VASP's mean charges of an element differed by 0.01 e in the median, and by about 0.3 e at most, in perchlorates, where our DFT code's match a calculation with all the electrons."}, "notes": ["A Bader charge is not an oxidation state: in a salt it's usually smaller, and in an alloy it also counts how the atoms share the space.", "Our own script averages the atoms' charges, and gives any maximum of the density on a bond between two like atoms of a non-metal or metalloid to those atoms.", "Electrons between the atoms, as in an electride, count as an atom's unless the density has a maximum there.", "The values leave out spin–orbit coupling."], "values": {"mean_charges_e": {"Pd": -0.05, "Au": -0.21, "Sn": 0.89}, "mean_basin_volumes_Å3": {"Pd": 16.4, "Au": 18.6, "Sn": 16.5}}, "structure": {"cell": {"a": 9.561, "b": 4.24, "c": 5.645, "beta": 110.64}, "sites": [["Pd", "2a", 0, 0, 0], ["Au", "4i", 0.3333, 0, 0.1627], ["Au", "4i", 0.3339, 0, 0.6707], ["Sn", "2c", 0, 0, 0.5]], "relaxed_in": "r²SCAN", "starting_structure": "a calculated one from the Alexandria database"}, "ground_state": {"method": "r²SCAN", "program": "our DFT code", "energy_above_hull_meV_per_atom": 70, "magnetic_order": "none"}, "run_times": {"this_property": ["Our DFT code, r²SCAN single point with Bader charges (6 atoms, 864 k-points): 38 s on 4 vCPUs (AMD EPYC)."]}}